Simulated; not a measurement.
{"formula": "NaSb", "space_group": "P2_1/c", "property": "the gap and the moments in a hybrid functional", "method": {"name": "a hybrid functional, starting from the crystal as relaxed in r²SCAN+rVV10", "program": "dft", "settings": {"hybrid": "r2SCAN0"}, "run_in": "r²SCAN0", "as_run": ["The DFT code calculated the crystal as relaxed in r²SCAN+rVV10, with no atom moved, in r²SCAN0, which has 25% exact exchange at every range, with the rest of exchange and correlation from r²SCAN."], "in_general": "Bands and any moments are made self-consistent in the hybrid from the ground state's magnetic order, with atoms held and without spin–orbit coupling. The less a crystal screens, the more exact exchange it needs. In our tests against 125 nonmagnetic solids' measured gaps, HSE06 was mostly nearer where PBE0 gave under 5 eV, which averaged 0.5 too wide. PBE0 was nearer above. Beyond 6.5 eV both fell short. The DFT code gives the levels and the moments, and our own scripts find the band edges among them."}, "notes": ["The DFT code calculated the crystal as relaxed in r²SCAN+rVV10, with no atom moved, in r²SCAN0, which has 25% exact exchange at every range, with the rest of exchange and correlation from r²SCAN."], "values": {"band_gap_by_r²SCAN0_in_eV": 1.71}, "structure": {"cell": {"a": 6.731, "b": 6.299, "c": 12.37, "beta": 117.12}, "sites": [["Na", "4e", 0.23, 0.0999, 0.3263], ["Na", "4e", 0.233, 0.6625, 0.5404], ["Sb", "4e", 0.2911, 0.1617, 0.6036], ["Sb", "4e", 0.3049, 0.598, 0.2966]], "relaxed_in": "r²SCAN+rVV10", "starting_structure": "a measured one from the Crystallography Open Database"}, "notes_on_the_results": {"notes": ["Band gap (r²SCAN0): 1.71 eV, indirect, from a point near k = (0.45, 0.39, 0.03) to a point near k = (0.26, 0, −0.06). The least direct gap is 1.89 eV, at a point near k = (0.25, 0, 0.04). r²SCAN+rVV10's own gap is 0.69 eV, and its least direct gap is 0.88 eV. Here k is in the reciprocal axes of the conventional cell."]}, "run_times": {"this_calculation": ["r²SCAN0 single point (16 atoms, 36 k-points): 51 s on 32 vCPUs (AMD EPYC).", "r²SCAN0 single point with band energies (16 atoms, 36 k-points, bands at 8 k-points): 35 s on 32 vCPUs (AMD EPYC).", "Together these used 46 vCPU-minutes."]}}